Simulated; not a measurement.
{"formula": "Ca2LaAu", "space_group": "Pnma", "property": "electric field gradients and quadrupole couplings", "method": {"name": "r²SCAN", "program": "dft", "known_error": "These runs use the DFT code's usual PAW data, as the ground state did."}, "notes": ["The gradients are for atoms at rest. Vzz is the tensor's principal value of largest size. A coupling is the size of eQVzz/h, for the isotope's tabulated quadrupole moment Q (Stone, IAEA, INDC(NDS)-0833, 2021).", "Spin–orbit coupling is left out, which can move the gradients at and beside Au. In our tests it moved some heavy elements' by next to nothing, and Bi's in Bi₂Se₃ by over half.", "The gradients are those of the magnetic state, whose order, uneven filling of the orbitals or slight distortion can give a site a gradient or an asymmetry that the structure's symmetry forbids. Where it makes a site's atoms differ, the largest is given. An NQR line leaves out the hyperfine field of that order, which would split it.", "The remaining notes are on the crystal's structure and ground state.", "r²SCAN can give a metal moments that are too large, or that the real one lacks, and can choose the wrong order."], "caution": "Some of these results are doubtful; see the notes after them.", "values": {"sites": {"Ca": {"Vzz_1e21_V_per_m2": 1.72, "asymmetry": 0.52, "isotope": "43Ca", "quadrupole_coupling_size_MHz": 1.7, "highest_NQR_line_MHz": 0.354}, "La": {"Vzz_1e21_V_per_m2": -5.94, "asymmetry": 0.08, "isotope": "139La", "quadrupole_coupling_size_MHz": 29.6, "highest_NQR_line_MHz": 6.34}, "Au": {"Vzz_1e21_V_per_m2": 21.7, "asymmetry": 0.89, "Vzz_axis": "along a", "isotope": "197Au", "quadrupole_coupling_size_MHz": 287, "highest_NQR_line_MHz": 162}}}, "structure": {"cell": {"a": 7.597, "b": 10.634, "c": 6.598}, "sites": [["Ca", "8d", 0.1738, 0.0638, 0.1694], ["La", "4c", 0.0305, 0.25, 0.635], ["Au", "4c", 0.3845, 0.25, 0.4294]], "relaxed_in": "r²SCAN", "starting_structure": "a calculated one from the Alexandria database"}, "ground_state": {"method": "r²SCAN", "program": "dft", "energy_above_hull_meV_per_atom": null, "magnetic_order": "ferromagnetic"}, "notes_on_the_results": {"notes": ["The gradient at Au is less sure than the known error says. Those of linear gold(I) were 11 to 38% too small, and those of square-planar gold(III) up to 1.9 mm/s off, most of all where the measured one is near zero.", "At Ca and La, a coarser mesh of k-points may change the gradient by up to a quarter, or by 0.04 × 10²¹ V/m² where it is small.", "Where the asymmetry is near 1, Vzz's sign and axis say little.", "The remaining notes are on the crystal's structure and ground state.", "We don't give the energy above the hull, which is in doubt."]}, "run_times": {"this_property": ["r²SCAN single point with electric field gradients (16 atoms, 336 k-points, spin-polarised): 3.0 min on 16 vCPUs (Intel Xeon).", "r²SCAN single point with electric field gradients on a coarser k-mesh as a check (16 atoms, 180 k-points, spin-polarised): 3.1 min on 16 vCPUs (Intel Xeon).", "Together these used 97 vCPU-minutes."]}}